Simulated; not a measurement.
{"formula": "V4W3Ru2", "space_group": "P-3m1", "property": "Bader charges", "method": {"name": "r²SCAN, with Bader's analysis of the density", "program": "our DFT code", "known_error": "In our tests on over 100 crystals, our DFT code's and VASP's mean charges of an element differed by 0.01 e in the median, and by about 0.3 e at most, in perchlorates, where our DFT code's match a calculation with all the electrons."}, "notes": ["Sites are numbered by element in the order of the structure's list, and are given only where an element's atoms differ by 0.05 e or more.", "A Bader charge is not an oxidation state: in a salt it's usually smaller, and in an alloy it also counts how the atoms share the space.", "Our own script averages the atoms' charges, and gives any maximum of the density on a bond between two like atoms of a non-metal or metalloid to those atoms.", "Electrons between the atoms, as in an electride, count as an atom's unless the density has a maximum there.", "The values leave out spin–orbit coupling."], "structure": {"cell": {"a": 4.302, "c": 7.93}, "sites": [["V", "2c", 0, 0, 0.3307], ["V", "2d", "1/3", "2/3", 0.107], ["W", "1a", 0, 0, 0], ["W", "2d", "1/3", "2/3", 0.442], ["Ru", "2d", "1/3", "2/3", 0.782]], "relaxed_in": "r²SCAN", "starting_structure": "a calculated one from the Alexandria database"}, "values": {"mean_charges_e": {"V": 0.94, "W": -0.45, "Ru": -1.2}, "charges_of_unlike_sites_e": {"W1": -0.61, "W2": -0.37}, "mean_basin_volumes_Å3": {"V": 9.7, "W": 17.4, "Ru": 17.9}}, "ground_state": {"method": "r²SCAN", "program": "our DFT code", "energy_above_hull_meV_per_atom": 59, "magnetic_order": "none"}, "run_times": {"this_property": ["Our DFT code, r²SCAN single point with Bader charges (9 atoms, 972 k-points): 42 s on 4 vCPUs (AMD EPYC)."]}}